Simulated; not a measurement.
{"formula": "Cs3Sc2NpTe6", "space_group": "C2/m", "property": "Mössbauer parameters", "of": {"nucleus": "237Np"}, "method": {"name": "r²SCAN+rVV10", "program": "dft", "known_error": "In our tests its isomer shifts missed 6 measured ones by 6 mm/s on average, of a range of 92."}, "notes": ["The parameters are for atoms at rest. They are calculated with harder PAW data than usual. Velocities are for the γ ray of 59.54 keV. The coupling is eQVzz, for the ground level's tabulated quadrupole moment Q of +3886 mb (Stone, IAEA, INDC(NDS)-0833, 2021).", "The isomer shift is against NpAl₂, from the density at the nucleus by a straight line that is fitted to the measured shifts of 6 sites. So few sites, of which only one is in a metal, make the known error itself unsure. The one of Np(VI) was missed by 16 mm/s when it was left out of the fit. We haven't compared this nucleus's calculated couplings with measured ones.", "Spin–orbit coupling is left out, which can move the gradients at and beside Np and Te. In our tests it moved some heavy elements' by next to nothing, and Bi's in Bi₂Se₃ by over half.", "The gradients are those of the magnetic state, whose order, uneven filling of the orbitals or slight distortion can give a site a gradient or an asymmetry that the structure's symmetry forbids.", "The remaining notes are on the crystal's structure and ground state.", "A partly filled 5f shell has several states in r²SCAN, and a calculation can end in one that is up to 0.1 eV per atom above the lowest, with another gap and another ranking of the magnetic orders.", "The ground state's moments on neptunium are the spins alone, without the orbital moments that spin–orbit coupling brings. The real moments on neptunium, and their order, may be quite different, or they may vanish.", "The ground state's band edges weren't searched for again with spin–orbit coupling, so its gap with that may be too wide. The ground state's two gaps alone don't show whether spin–orbit coupling has inverted the bands.", "With moments on an open 5f shell, the gap in r²SCAN+rVV10 was typically one to two thirds of HSE06's in our tests, both without spin–orbit coupling, which may narrow them.", "With spin–orbit coupling a gap in r²SCAN+rVV10 is usually too narrow, unless the bands are inverted, so it needn't be nearer the real one than the gap without.", "r²SCAN+rVV10 can choose the wrong magnetic order, or give one to a crystal that really has none."], "caution": "The crystal's structure or ground state is in some doubt; see the notes after the results.", "structure": {"cell": {"a": 7.654, "b": 13.271, "c": 9.184, "beta": 106.22}, "sites": [["Cs", "2a", 0, 0, 0], ["Cs", "4g", 0, 0.3396, 0], ["Sc", "4h", 0, 0.1674, 0.5], ["Np", "2d", 0, 0.5, 0.5], ["Te", "4i", 0.2104, 0, 0.6843], ["Te", "8j", 0.2377, 0.3244, 0.6871]], "relaxed_in": "r²SCAN+rVV10", "starting_structure": "a calculated one from the Alexandria database"}, "values": {"sites": {"Np": {"isomer_shift_mm_per_s": 23, "quadrupole_coupling_mm_per_s": null}}}, "ground_state": {"method": "r²SCAN+rVV10", "program": "dft", "energy_above_hull_meV_per_atom": 0, "magnetic_order": "antiferromagnetic"}, "notes_on_the_results": {"notes": ["At Np the calculation gives a quadrupole coupling eQVzz of +11.84 mm/s, from Vzz = +6.05 at 65° to its shortest bond (to Te) and η = 0.53, with Vzz in 10²¹ V/m².", "No quadrupole coupling is given as a value, since the f shell may be partly filled, and this calculation can't be relied on for which of its orbitals are filled.", "No hyperfine field is given, since at Np it usually comes mostly from the 5f electrons' orbital moment, which needs spin–orbit coupling.", "The remaining notes are on the crystal's structure and ground state.", "In its magnetic order, a distortion strains the crystal by up to 0.2%, which is averaged out in the structure that is given."]}, "run_times": {"this_property": ["r²SCAN+rVV10 single point with electric field gradients (24 atoms, 60 k-points, spin-polarised, 800 eV cutoff): 74 min on 32 vCPUs (Intel Xeon)."]}}